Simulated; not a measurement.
{"formula": "LiCa3RuO6", "space_group": "R-3c", "property": "refractive index and optical absorption", "method": {"name": "r²SCAN by independent particles, moved to HSE06's gap, without excitons, local fields, phonons or spin–orbit coupling", "program": "dft", "known_error": "We have no test on magnets, and in our tests on 54 other crystals with direct gaps over 1.2 eV, it missed the refractive index measured below the gap by 3% on average."}, "notes": ["In a magnet one shift for all transitions is crude, and those within an ion's own shell, which colour many such crystals, are missing.", "The onsets share the error of HSE06's gap. In our one test on a magnet of a 4d or 5d metal HSE06's gap was about 2 eV wider than the measured one, and in 44 magnetic insulators of 3d metals it missed by 0.7 eV on average.", "Coordinates of k are in the reciprocal axes of the conventional cell.", "The remaining notes are on the crystal's structure and ground state.", "r²SCAN can choose the wrong magnetic order, or give one to a crystal that really has none."], "caution": "The crystal's structure or ground state is in some doubt; see the notes after the results.", "structure": {"cell": {"a": 9.213, "c": 10.705}, "sites": [["Li", "6a", 0, 0, 0.25], ["Ca", "18e", 0.3567, 0, 0.25], ["Ru", "6b", 0, 0, 0], ["O", "36f", 0.0281, 0.1842, 0.3939]], "relaxed_in": "r²SCAN", "starting_structure": "a calculated one from the Materials Project"}, "values": {"refractive_index_at_long_wavelengths": 2.17, "electronic_permittivity": 4.71, "refractive_index_at_589_nm": 2.32, "refractive_index_at_589_nm_by_polarisation": {"across c": 2.31, "along c": 2.34}, "birefringence_at_long_wavelengths": 0.019, "birefringence_at_589_nm": 0.033, "abbe_number": 7.3, "onset_of_direct_absorption_at_1_per_μm_eV": 2.85, "onset_above_band_gap_eV": 0.0, "onset_of_direct_absorption_at_10_per_μm_eV": 2.97, "direct_absorption_at_589_nm_per_μm": 0, "efficiency_of_an_ideal_solar_cell_0.5_μm_thick_by_direct_absorption_percent": 5.6}, "ground_state": {"method": "r²SCAN", "program": "dft", "energy_above_hull_meV_per_atom": 0, "magnetic_order": "antiferromagnetic"}, "notes_on_the_results": {"notes": ["Every transition is moved up by 1.30 eV, which makes the least direct gap 2.85 eV, as in HSE06. That is also its band gap.", "The transition across r²SCAN's least direct gap, at the zone-boundary point k = (0.5, 0, 0.5), is weak: its Kane energy 2|p|²/m is 0.15 eV, as a mean over polarisations (0.20 across c and 0.06 along c). No transition at that point up to 3.0 eV higher has a mean Kane energy of 1 eV.", "The polarisations' onsets lie close together: their spread, from where one reaches 1 per μm to where all do, is 0.02 eV.", "Up to 10 eV, the mean ε₂, smoothed, has 5 peaks, of which the lowest in energy and the most prominent are 4.9 at 3.1 eV, 4.7 at 4.4 eV, 4.5 at 7.4 eV and 6.0 at 8.9 eV.", "Sunlight (AM1.5G) offers 2.7 mA/cm² above the band gap of 2.85 eV, of which a film 500 nm thick on a mirror, with no reflection at its front, absorbs 2.4. With only the radiative loss of a perfect absorber with that gap, a film's efficiency would be 5.6%.", "The remaining notes are on the crystal's structure and ground state.", "Without a U, the gap in r²SCAN of a compound with moments on an open d shell can be several times too narrow.", "The ground state leaves out spin–orbit coupling, which is strong on Ru, and can change or remove the moments, and with them the order and any gap."]}, "run_times": {"this_property": ["HSE06 single point (22 atoms, 32 k-points, spin-polarised): 33 s on 16 vCPUs (AMD EPYC).", "r²SCAN single point with independent-particle optics, 2 runs (22 atoms, 175 k-points, spin-polarised): 22 s (1 k-point for the optics, 71 empty bands) and 5.4 min (100 empty bands) on 16 vCPUs (AMD EPYC).", "Together these used 1.7 vCPU-hours."]}}